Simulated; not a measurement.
{"formula": "Tl2TiBr2Cl4", "space_group": "C2/m", "property": "Bader charges", "method": {"name": "r²SCAN+rVV10, with Bader's analysis of the density", "program": "our DFT code", "known_error": "In our tests on over 100 crystals, our DFT code's and VASP's mean charges of an element differed by 0.01 e in the median, and by about 0.3 e at most, in perchlorates, where our DFT code's match a calculation with all the electrons."}, "notes": ["A Bader charge is not an oxidation state: in a salt it's usually smaller, and in an alloy it also counts how the atoms share the space.", "Our own script averages the atoms' charges, and gives any maximum of the density on a bond between two like atoms of a non-metal or metalloid to those atoms.", "The values leave out spin–orbit coupling.", "The remaining notes are on the crystal's structure and ground state.", "The gap of a halide in r²SCAN+rVV10 is typically 25 to 35% too narrow, by our tests."], "structure": {"cell": {"a": 12.292, "b": 6.902, "c": 6.906, "beta": 124.3}, "sites": [["Tl", "4i", 0.2498, 0, 0.7565], ["Ti", "2a", 0, 0, 0], ["Br", "4i", 0.2488, 0, 0.2613], ["Cl", "8j", 0.0054, 0.2387, 0.7669]], "relaxed_in": "r²SCAN+rVV10", "starting_structure": "a calculated one from the Alexandria database"}, "values": {"mean_charges_e": {"Tl": 0.79, "Ti": 2.05, "Br": -0.56, "Cl": -0.63}, "mean_basin_volumes_Å3": {"Tl": 29.7, "Ti": 8.4, "Br": 31.7, "Cl": 27.7}}, "ground_state": {"method": "r²SCAN+rVV10", "program": "our DFT code", "energy_above_hull_meV_per_atom": 2, "magnetic_order": "none"}, "run_times": {"this_property": ["Our DFT code, r²SCAN+rVV10 single point with Bader charges (9 atoms, 162 k-points): 37 s on 4 vCPUs (Intel Xeon)."]}}